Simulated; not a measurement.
{"material": "amorphous Al₆₄La₁₈Y₁₈ oxide", "nominal_atomic_percent": {"Al": 25.6, "La": 7.2, "O": 60.0, "Y": 7.2}, "how_its_cells_were_made": "The learned potential PET-MAD-S 1.6 cooled 6 melts of about 100 atoms (starting temperature 3300 to 4100 K) at 73 to 91 K/ps, with its pressure corrected to DFT's, to 45% of their starting temperature, and then to 300 K in a few ps. VASP, in r²SCAN+rVV10 without spin, then relaxed each glass's atoms and volume at 0 K. Springs kept the hot anions from pairing. So fast a quench leaves more disorder than a real glass has, and the composition may really crystallise or unmix.", "cell": "Number 2 of 6. One cell's values scatter about the glass's.", "atoms_in_the_cell": {"Al": 25, "La": 7, "O": 60, "Y": 8}, "structure": {"method": "A learned potential's quench, last relaxed in r²SCAN+rVV10 by our DFT code.", "cubic_cell_side_angstrom": 10.957, "positions_angstrom": {"Al": [[3.75, 0.65, 5.44], [5.3, 2.68, 9.84], [5.81, 1.24, 2.87], [10.64, 4.7, 3.26], [1.55, 6.96, 4.33], [8.4, 8.58, 10.8], [4.23, 7.25, 2.81], [2.75, 3.07, 0.06], [10.16, 2.72, 8.46], [6.89, 6.02, 10.82], [4.93, 7.07, 8.67], [6.38, 1.16, 5.86], [0.04, 4.77, 10.79], [0.06, 8.01, 10.33], [5.83, 9.77, 7.2], [3.35, 0.65, 9.66], [6.66, 9.03, 3.95], [9.93, 8.8, 4.08], [5.76, 3.92, 4.74], [1.49, 1.33, 7.13], [2.43, 9.18, 0.91], [10.29, 6.67, 5.97], [2.79, 1.1, 1.94], [5.17, 4.28, 1.68], [9.13, 6.45, 8.89]], "La": [[9.31, 10.09, 7.21], [2.53, 3.55, 4.02], [3.29, 4.06, 7.68], [9.28, 2.28, 4.97], [2.25, 8.82, 7.6], [0.24, 0.22, 10.46], [7.95, 6.13, 3.02]], "O": [[7.8, 7.23, 0.74], [3.26, 9.93, 10.49], [9.95, 6.09, 4.32], [2.16, 0.24, 8.38], [3.44, 2.49, 9.36], [5.37, 6.81, 10.35], [8.86, 3.93, 3.25], [1.78, 10.49, 1.87], [6.97, 2.62, 10.51], [7.82, 5.44, 9.47], [1.11, 6.82, 6.07], [5.24, 1.07, 4.51], [5.87, 6.26, 7.49], [4.27, 4.57, 5.49], [10.33, 4.8, 1.45], [3.31, 7.26, 4.3], [9.71, 0.96, 8.8], [6.79, 4.85, 1.21], [6.31, 10.28, 2.77], [5.09, 0.36, 6.79], [0.27, 0.49, 6.14], [10.59, 6.32, 9.94], [7.39, 9.97, 0.17], [7.92, 0.4, 5.66], [2.75, 1.08, 3.77], [8.8, 8.14, 9.16], [4.67, 8.66, 7.94], [6.72, 5.39, 4.94], [6.22, 8.92, 5.65], [4.17, 5.7, 2.01], [3.26, 6.45, 8.73], [2.25, 1.31, 0.09], [9.31, 1.06, 0.58], [0.87, 2.77, 7.91], [5.34, 3.3, 3.12], [4.55, 0.86, 1.68], [10.03, 10.56, 3.69], [2.87, 2.03, 6.22], [2.61, 2.9, 1.85], [7.19, 10.26, 8.17], [0.42, 9.1, 8.99], [5.18, 0.77, 9.92], [2.82, 10.1, 5.7], [5.84, 7.54, 3.43], [4.47, 3.78, 0.15], [9.32, 5.99, 7.24], [10.01, 9.08, 0.43], [1.34, 5.51, 3.37], [10.09, 3.46, 10.06], [6.72, 2.88, 5.76], [1.79, 4.53, 10.64], [3.85, 8.39, 1.57], [8.32, 8.58, 3.42], [9.8, 8.38, 5.78], [0.26, 3.22, 4.14], [7.49, 1.64, 2.53], [5.52, 3.56, 8.32], [0.67, 8.39, 3.74], [1.57, 7.79, 0.27], [9.01, 3.11, 7.23]], "Y": [[8.51, 10.7, 2.13], [1.23, 10.55, 4.2], [5.19, 6.83, 5.56], [3.17, 6.24, 0.01], [8.55, 3.14, 1.09], [7.64, 0.76, 9.76], [5.25, 10.03, 0.64], [7.29, 4.51, 7.39]]}}, "density": {"method": "The volume that VASP's r²SCAN+rVV10 gave after the learned potential's quench.", "known_error": "It was 4% from the measured density (root mean square) in 45 oxide glasses and dense films.", "g_per_cm3": 4.19}, "thermal_conductivity": {"method": "Calculated by the harmonic theory of Allen and Feldman, in r²SCAN+rVV10 without spin, by our plane-wave PAW DFT code. That relaxed the cell's atoms again at its volume, to 0.003 eV/Å, and found its force constants by perturbation theory, at 500 eV and Γ. They were interpolated to 4×4×4 wavevectors, with the long-ranged forces of the Born charges. A mode's diffusivity sums its couplings to the others by the heat flux, and we gave that sum's delta function a Gaussian's standard deviation of 1.3 meV, which is four spacings of the lower half of the modes. The modes have Bose–Einstein statistics, and the structure is frozen at every temperature. Anharmonicity, the long free paths of sound waves, any electrons' heat and a film's interfaces are left out.", "known_error": "It usually reads low, and it failed its check on films. For about 55 bulk oxide glasses at room temperature, it gave a median 0.8 of the measured value, and 0.65 to 1.1 for eight in ten. About a quarter of those were measured as diffusivities, which we multiplied by our own heat capacities. For 19 oxide and nitride films the median was 0.8 too, but that range was 0.5 to 1.6, and it predicted the changes between one laboratory's films no better than assuming none. In–Zn and In–Ga–Zn oxides read 0.45 to 0.75, and no oxide of Hf or Zr could be checked. Other temperatures are nearly unchecked, and the cold values can be much lower still, as Si₃N₄'s was at 100 K.", "at_300_k_w_per_m_k": 0.878, "along_x_y_and_z_at_300_k_w_per_m_k": [0.901, 0.856, 0.878], "by_temperature_w_per_m_k": {"100 K": 0.407, "150 K": 0.582, "200 K": 0.712, "250 K": 0.808, "300 K": 0.878, "400 K": 0.969, "500 K": 1.02, "600 K": 1.05}}, "dielectric_response": {"method": "Perturbation theory in r²SCAN+rVV10 by our DFT code, on a shifted 2×2×2 mesh, with the ions' part from the harmonic modes at Γ. One soft mode can dominate that part in a cell.", "known_error": "These weren't themselves checked against measurements. In 356 oxide cells both constants were a median 2% above those of a method in VASP, whose static constant erred by about 25% against measured oxides. That one was 1.6 to 1.8 times too high for five of nine films with much La or Zr, and only 0.4 to 0.6 of the four highest measured constants, those of Nb₂O₅, SrTa₂O₆, LaLuO₃ and a bismuth borate.", "electronic_dielectric_constant": 3.22, "static_dielectric_constant": 12.0, "mean_born_charges_e": {"Al": 2.67, "La": 3.95, "O": -2.05, "Y": 3.57}}, "run_times": ["r²SCAN+rVV10 relaxation, perturbation theory with a field and Allen–Feldman sums in our DFT code (100 atoms): 497 s on 16 vCPUs (AMD EPYC)."]}